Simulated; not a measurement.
{"formula": "Y2MgPt2", "space_group": "Immm", "property": "relaxed structure and formation energy", "method": {"name": "r²SCAN", "program": "our DFT code", "known_error": "On alloys and other crystals with few anions or none in our tests, it missed measured formation enthalpies by 0.05 eV per atom and volumes by 1.5% on average. Its competing phases and elements may have used any of our builds. Put on one zero, their energies agreed within 0.13 meV per atom in nine of ten, but about one magnetic run in fifty ended in another state."}, "notes": ["A learned potential took the relaxation's first steps, and DFT finished it. No distortion of lower symmetry was looked for, except any that an order of spins or orbitals brings, so the crystal may be unstable against one.", "The values with spin–orbit coupling rest on a further run, with no atom moved. All the others leave it out. In our tests on six compounds, our DFT code and VASP differed by 0.01 eV per atom on average in the coupling's effect on the formation energy.", "The hull is built from a list of measured and predicted phases of these elements, in the same method. Most of those were relaxed by a learned potential and then loosely by DFT, which in a few left the potential's cell as it was.", "In our tests the cohesive energies of 22 transition metals missed by 0.4 eV per atom on average, and a compound carries its elements' errors in proportion.", "The states at the Fermi level are averaged over about 0.1 eV.", "The formation energy is relative to hcp Y (ferromagnetic in r²SCAN, unlike the real metal; the moments lower that metal by about 40 meV per Y atom), hcp Mg and fcc Pt."], "caution": "Some of these results are doubtful; see the notes after them.", "values": {"formation_energy_eV_per_atom": -1.091, "energy_above_hull_meV_per_atom": 60, "cohesive_energy_eV_per_atom": 5.35, "band_gap_eV": 0.0, "states_at_fermi_level_per_eV_per_atom": 0.61, "unenhanced_sommerfeld_coefficient_mJ_per_K2_per_mol_of_atoms": 1.44, "density_g_per_cm3": 9.14, "volume_Å3_per_atom": 21.53, "magnetic_order": "none", "formation_energy_with_spin_orbit_eV_per_atom": -1.075, "band_gap_with_spin_orbit_eV": 0.0, "states_at_fermi_level_with_spin_orbit_per_eV_per_atom": 0.63, "dimensions_of_bonding": 3, "is_polar": false, "nearest_neighbours_Å": {"Mg–Pt": 2.71, "Y–Pt": 2.93}, "neighbours": {"Y": "6 Pt (2 at 2.93 and 4 at 3.10 Å), 4 Mg (2 at 3.33 and 2 at 3.36 Å) and 1 Y at 3.35 Å", "Mg": "4 Pt at 2.71 Å and 8 Y (4 at 3.33 and 4 at 3.36 Å) [distorted icosahedron]", "Pt": "2 Mg at 2.71 Å, 2 Pt at 2.72 and 3.10 Å and 6 Y (2 at 2.93 and 4 at 3.10 Å)"}, "lowest_mixture_of_other_formulas": [{"formula": "YMgPt", "space_group": "Pnma", "share_of_atoms": 0.6, "formation_energy_eV_per_atom": -1.016, "structure_is_from": "our own calculations"}, {"formula": "YPt", "space_group": "Pnma", "share_of_atoms": 0.4, "formation_energy_eV_per_atom": -1.351, "structure_is_from": "the Materials Project"}], "energy_above_that_mixture_meV_per_atom": 60}, "structure": {"cell": {"a": 4.438, "b": 5.823, "c": 8.332}, "sites": [["Y", "4i", 0, 0, 0.2987], ["Mg", "2b", 0, 0.5, 0.5], ["Pt", "4g", 0, 0.2664, 0]], "relaxed_in": "r²SCAN", "before_relaxation": {"source": "a calculated one from the Alexandria database", "space_group": "Immm", "cell": {"a": 4.478, "b": 5.824, "c": 8.353}, "sites": [["Y", "4i", 0, 0, 0.2996], ["Mg", "2b", 0, 0.5, 0.5], ["Pt", "4g", 0, 0.265, 0]]}}, "notes_on_the_results": {"notes": ["Another structure of this formula, one built by analogy with a form of Y₂MgNi₂, in space group P4/mbm, lies 16 meV per atom below the crystal. That structure has a formation energy of −1.107 eV per atom and 22.0 Å³ per atom, and is listed with 10 atoms in its primitive cell. On its own mesh of k-points, that structure's gap is zero in r²SCAN.", "No lower state came from starting with parallel or opposed spins."]}, "run_times": {"relaxation_and_ground_state": ["The learned potential PET-MAD, first guess at the structure, which DFT may not use (5 atoms): 15 s on 4 vCPUs (Intel Xeon).", "Our DFT code, r²SCAN single point, 10 runs: from 10 s (5 atoms, 96 k-points, spin-polarised) to 26 s (10 atoms, 144 k-points, spin-polarised, light settings) on 4 vCPUs (Intel Xeon), summing to 3.0 min.", "Our DFT code, r²SCAN single point, 2 runs (10 atoms, spin-polarised, light settings): 5 s (144 k-points) and 16 s (180 k-points) on 16 vCPUs.", "Our DFT code, r²SCAN relaxation (5 atoms, 432 k-points, 5 steps): 20 s on 4 vCPUs (Intel Xeon).", "Our DFT code, r²SCAN single point with band energies (5 atoms, 576 k-points, bands at 348 k-points): 9 s on 16 vCPUs (Intel Xeon).", "Our DFT code, r²SCAN single point with density of states (5 atoms, 256 k-points, 2,048-point k-mesh for the density of states): 16 s on 4 vCPUs (Intel Xeon).", "Our DFT code, r²SCAN+SOC single point with density of states (5 atoms, 256 k-points, 2,048-point k-mesh for the density of states): 9 s on 16 vCPUs (AMD EPYC).", "Together these used 26 vCPU-minutes."]}}